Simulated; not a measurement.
{"formula": "AgAuF4", "space_group": "I4/mcm", "property": "point defect", "of": {"defect": "S on F's site"}, "method": {"name": "r²SCAN supercell at one k-point, searched from several starting structures in PBEsol, corrected for its size, and set against HSE06's band edges", "program": "VASP 6.6.1, with our DFT code for the band edges and the permittivity, and pydefect 0.10.1 for the correction", "known_error": "Twenty-four acceptors' levels were 0.26 eV from measured ones on average, and mostly too deep; formation energies were 0.5 eV off for Schottky and Frenkel pairs, nearly all in halides, and a like calculation of neutral oxygen vacancies was 0.8 eV off."}, "notes": ["Charges from +1 to −1 were calculated, in a supercell of 60 atoms whose images lie 10.5 Å apart. There, at one mean-value k-point, away from Γ, VASP relaxed nine defect structures with PBEsol, and then, with r²SCAN, the best at each charge that the defect held. A relaxation stops, often at its first step in the second functional, once it is predicted to gain under 4 meV more in the first or 8 meV in the second, and that gain is counted. One that runs out of steps may have up to 50 meV left. The size correction (after Kumagai and Oba) uses a static permittivity of 5.6 to 6.9 by axis.", "F₂ is taken as no richer than at 1000 K and 1 bar, and all else is at 0 K.", "The remaining notes are on the crystal's structure and ground state.", "r²SCAN puts Cu's and Ag's filled d levels too high, so such a compound's gap is typically 1 to 2 eV too narrow, and can close."], "caution": "Some of these results are doubtful; see the notes after them.", "structure": {"cell": {"a": 5.731, "c": 10.746}, "sites": [["Ag", "4a", 0, 0, 0.25], ["Au", "4d", 0, 0.5, 0], ["F", "16l", 0.1709, 0.6709, 0.1277]], "relaxed_in": "r²SCAN", "starting_structure": "a measured one from the Crystallography Open Database"}, "values": {"host_band_gap_eV": 2.67, "stable_charges": [1, 0, -1], "transition_levels": [{"charges": "+1/0", "above_valence_band_eV": 0.91, "below_conduction_band_eV": 1.76}, {"charges": "0/-1", "above_valence_band_eV": 1.87, "below_conduction_band_eV": 0.79}], "formation_energy_with_fermi_level_at_valence_band_top_eV": {"+1": 2.42, "0": 3.33, "-1": 5.2}, "formation_energy_with_fermi_level_in_mid_gap_eV": 3.33, "growth_for_these_energies": {"favours_the_defect": "most", "chemical_potentials_from_elements_at_0_K_eV": {"S": -2.56, "F": -1.81}, "in_equilibrium_with": ["elemental Au", "solid AgF from our own calculations", "solid SF₆ from the Materials Project"]}, "unpaired_electrons": {"+1": 2, "0": 1, "-1": 0}, "capture_of_a_carrier": {"charge_before": -1, "captures": "hole", "zero_phonon_line_eV": 1.87, "relaxation_energy_eV": 0.2, "mean_phonon_energy_meV": null, "huang_rhys_factor": null, "classical_barrier_to_nonradiative_capture_eV": null, "emission_peak_if_radiative_eV": 1.67, "emission_width_at_300_K_eV": 0.24}}, "ground_state": {"method": "r²SCAN", "program": "our DFT code", "energy_above_hull_meV_per_atom": 0, "magnetic_order": "none"}, "notes_on_the_results": {"notes": ["Aligned by the mean electrostatic potential, HSE06's valence-band top lies 0.91 eV below r²SCAN's, and its conduction-band bottom 0.59 eV above r²SCAN's, whose gap is 1.17 eV with the supercell's settings. These values leave out spin–orbit coupling, which narrows the ground state's gap by 0.03 eV. Unless it is said below, a deep level stays put while those edges move, so its depth changes by that edge's shift.", "At a charge of −1, it has 1 Au at 2.24 Å and 2 Ag at 2.40 Å, where F had 1 Au at 1.95 Å and 2 Ag at 2.50 Å, and lies 0.3 Å off the site. At a charge of 0, with one unpaired electron and 51% of the atoms' spin on one S, it has 1 Au at 2.24 Å and 2 Ag at 2.40 Å, where F had 1 Au at 1.95 Å and 2 Ag at 2.50 Å, and lies 0.4 Å off the site. At a charge of +1, with two unpaired electrons and 64% of the atoms' spin on one S and two Ag, it has 1 Au at 2.22 Å and 2 Ag at 2.40 Å, where F had 1 Au at 1.95 Å and 2 Ag at 2.50 Å, and lies 0.3 Å off the site.", "At a charge of −1 the defect can capture a hole from the valence-band top, which frees 1.87 eV. The atoms then move, by 2.1 amu^½ Å in mass-weighted distance, and give 0.20 eV to phonons, so the emission peaks at 1.67 eV. Of that relaxation, 0.13 eV is the correction for the cell's size, mostly for the ions' polarisation beyond it. The motion and its forces are only those within the cell. They relax too little within the cell for the phonons' energy to be told from noise, but by a classical estimate the band is 0.24 eV wide at half its height at 300 K. As it came, that energy is 33 meV, for a Huang–Rhys factor of 6.1, which is only for information. The two states' parabolas cross 3.5 eV up, which is the classical barrier to capture without light. Any error in HSE06's gap passes into these energies. With so little relaxation the barrier can't be told from noise either. In our tests in GaN, this method's emission peaks were 0.15 to 0.9 eV too low.", "The level (+1/0) lies inside r²SCAN's own valence band, and would leave the gap if it moved with that edge to HSE06's. Each charge's spin was chosen at a k-point that splits degenerate levels, and in PBEsol unless another came close there, so a higher one may be the true one. Only the nearest neighbours are listed, so longer bonds may be left out. HSE06 often makes so wide a gap too narrow, by a few tenths of an eV or, in the widest, by over 2 eV, so levels may lie further from one edge or both than is given, and one just inside the true gap may be missed. The edges' error also passes into the formation energies of charged states, and of those with a shallow or localised carrier."]}, "run_times": {"this_property": ["Our DFT code, r²SCAN single point, 2 runs (12 atoms): 8 s (75 k-points) and 9 s (245 k-points) on 4 vCPUs (AMD EPYC).", "Our DFT code, HSE06 single point with band energies (12 atoms, 5×5×5 k-mesh, bands at 1 k-point): 54 s on 16 vCPUs (AMD EPYC).", "Our DFT code, r²SCAN single point with band energies (12 atoms, 5×5×5 k-mesh, bands at 4 k-points): 8 s on 4 vCPUs (AMD EPYC).", "Our DFT code, r²SCAN DFPT Γ-point phonons, permittivity and Born charges with their ground state (12 atoms, 147 k-points, further k-points of its own for the field's response): 42 s on 16 vCPUs (AMD EPYC).", "pydefect, finite-size charge corrections, 16 runs: 2 to 4 s each on 4 vCPUs (AMD EPYC), summing to 47 s.", "Its runs, timed or not, include those on the perfect crystal, and any on an element, but not those behind its hull of competing phases."]}}